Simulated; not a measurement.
{"series": "Core levels after adsorption of Hf(NMe2)4 on Si₀.₅Ge₀.₅(100)", "what_changes": "how the surface is ended", "about": "These values are gathered from the members' own records, and the series may have further members that aren't given here. A pair of members is compared in the methods that have both. The methods disagree on it if two put it in opposite orders, each by more than any stated margin, and it's otherwise too close to tell if one is within that margin. Signs are counted likewise. A percentage is null where the mean size is within the margin. Agreement between methods doesn't show that they're right.", "quantities": [{"quantity": "Hf 4f7/2 binding energy from the clean face's vacuum level, in eV", "methods_and_checks": ["Plane-wave PAW DFT in VASP 6.6.1, as the difference of total energies with and without a core hole, corrected on a surface for the hole's periodic images. Each functional takes the same structure, which r²SCAN+rVV10 in our DFT code relaxed, mostly from a learned potential's proposal. Each element's binding energies are tied to one measured line, so the functionals' agreement on their size shows little, and it's their changes between members that test them. The runs have a frozen core, and on our test molecules r²SCAN's 2p shifts of Al, Si, P and S were on average 6 to 7% larger than all-electron PySCF's, by up to 0.6 eV, and some metals' were off by as large a share or more. A small shift whose initial- and final-state parts nearly cancel can be off by a larger one. A member with unlike atoms of an element gives the sort that its note names. Unless the quantity names an element, that atom can be of another element from one member to the next, as the one that binds comes first. Outside metals each face has its own zero, its vacuum level, so a change of binding energy between faces includes that of their potentials, and spectra wouldn't show it as it stands. Members can differ in their site and coverage, and their own records have the known errors."], "members": [{"member": "bare Si₀.₅Ge₀.₅(100), with buckled dimers (p(2×2))", "note": "4f7/2 of Hf in Hf(NMe2)4, bonded to 4 N, and to 2 Ge of the surface; its own record has a doubt; its sort is unchecked against measurements. Its energy was slow to settle, probably as electrons drifted into a level that the hole pulls down, so every functional's value may include some or all of that transfer.", "HSE06": 20.81, "PBEsol": 20.43}, {"member": "Si₀.₅Ge₀.₅(100)-(2×1), with one Cl on each dimer atom", "note": "4f7/2 of Hf in Hf(NMe2)4, bonded to 4 N, and to Cl of the surface; its sort is unchecked against measurements", "r²SCAN": 21.1, "HSE06": 21.1, "PBEsol": 20.74}, {"member": "Si₀.₅Ge₀.₅(100), with OH on each dimer's Si and H on its Ge, on alternate sides of the row", "note": "4f7/2 of Hf in Hf(NMe2)4, bonded to 4 N, and to O of the surface; its own record has a doubt; its sort is unchecked against measurements. Its energy was slow to settle, probably as electrons drifted into a level that the hole pulls down, so every functional's value may include some or all of that transfer.", "HSE06": 20.09, "PBEsol": 19.76}]}, {"quantity": "shift from free Hf(NMe2)4's Hf bonded to 4 N, in eV", "methods_and_checks": ["Plane-wave PAW DFT in VASP 6.6.1, as the difference of total energies with and without a core hole, corrected on a surface for the hole's periodic images. Each functional takes the same structure, which r²SCAN+rVV10 in our DFT code relaxed, mostly from a learned potential's proposal. Each element's binding energies are tied to one measured line, so the functionals' agreement on their size shows little, and it's their changes between members that test them. The runs have a frozen core, and on our test molecules r²SCAN's 2p shifts of Al, Si, P and S were on average 6 to 7% larger than all-electron PySCF's, by up to 0.6 eV, and some metals' were off by as large a share or more. A small shift whose initial- and final-state parts nearly cancel can be off by a larger one. A member with unlike atoms of an element gives the sort that its note names. Unless the quantity names an element, that atom can be of another element from one member to the next, as the one that binds comes first. Outside metals each face has its own zero, its vacuum level, so a change of binding energy between faces includes that of their potentials, and spectra wouldn't show it as it stands. Members can differ in their site and coverage, and their own records have the known errors."], "members": [{"member": "bare Si₀.₅Ge₀.₅(100), with buckled dimers (p(2×2))", "note": "4f7/2 of Hf in Hf(NMe2)4, bonded to 4 N, and to 2 Ge of the surface; counted from free Hf(NMe2)4's Hf bonded to 4 N; its own record has a doubt; its sort is unchecked against measurements. Its energy was slow to settle, probably as electrons drifted into a level that the hole pulls down, so every functional's value may include some or all of that transfer.", "HSE06": 0.62, "PBEsol": 0.51}, {"member": "Si₀.₅Ge₀.₅(100)-(2×1), with one Cl on each dimer atom", "note": "4f7/2 of Hf in Hf(NMe2)4, bonded to 4 N, and to Cl of the surface; counted from free Hf(NMe2)4's Hf bonded to 4 N; its sort is unchecked against measurements", "r²SCAN": 0.9, "HSE06": 0.92, "PBEsol": 0.83}, {"member": "Si₀.₅Ge₀.₅(100), with OH on each dimer's Si and H on its Ge, on alternate sides of the row", "note": "4f7/2 of Hf in Hf(NMe2)4, bonded to 4 N, and to O of the surface; counted from free Hf(NMe2)4's Hf bonded to 4 N; its own record has a doubt; its sort is unchecked against measurements. Its energy was slow to settle, probably as electrons drifted into a level that the hole pulls down, so every functional's value may include some or all of that transfer.", "PBEsol": -0.16}]}, {"quantity": "N 1s binding energy from the clean face's vacuum level, in eV", "methods_and_checks": ["Plane-wave PAW DFT in VASP 6.6.1, as the difference of total energies with and without a core hole, corrected on a surface for the hole's periodic images. Each functional takes the same structure, which r²SCAN+rVV10 in our DFT code relaxed, mostly from a learned potential's proposal. Each element's binding energies are tied to one measured line, so the functionals' agreement on their size shows little, and it's their changes between members that test them. The runs have a frozen core, and on our test molecules r²SCAN's 2p shifts of Al, Si, P and S were on average 6 to 7% larger than all-electron PySCF's, by up to 0.6 eV, and some metals' were off by as large a share or more. A small shift whose initial- and final-state parts nearly cancel can be off by a larger one. A member with unlike atoms of an element gives the sort that its note names. Unless the quantity names an element, that atom can be of another element from one member to the next, as the one that binds comes first. Outside metals each face has its own zero, its vacuum level, so a change of binding energy between faces includes that of their potentials, and spectra wouldn't show it as it stands. Members can differ in their site and coverage, and their own records have the known errors."], "members": [{"member": "bare Si₀.₅Ge₀.₅(100), with buckled dimers (p(2×2))", "note": "1s of N in Hf(NMe2)4, bonded to 2 C and Hf, and to Si of the surface; its sort is unchecked against measurements", "r²SCAN": 404.26, "HSE06": 404.29, "PBEsol": 404.28}, {"member": "Si₀.₅Ge₀.₅(100)-(2×1), with one Cl on each dimer atom", "note": "1s of N in Hf(NMe2)4, bonded to 2 C and Hf, and to Si of the surface; its sort is unchecked against measurements", "r²SCAN": 404.66, "HSE06": 404.77, "PBEsol": 404.7}, {"member": "Si₀.₅Ge₀.₅(100), with OH on each dimer's Si and H on its Ge, on alternate sides of the row", "note": "1s of N in Hf(NMe2)4, bonded to 2 C and Hf, and to Si of the surface; its sort is unchecked against measurements", "r²SCAN": 403.49, "HSE06": 403.6, "PBEsol": 403.58}], "agreement": {"all methods": {"on_each_member's_sign": {"agree": 3, "disagree": 0}, "on_each_pair's_order": {"agree": 3, "disagree": 0}}, "HSE06 against r²SCAN": {"on_each_member's_sign": {"agree": 3, "disagree": 0}, "on_each_pair's_order": {"agree": 3, "disagree": 0}, "mean_difference": 0.0833, "mean_absolute_difference_as_percent_of_the_mean_size": 0.0, "mean_absolute_difference_in_changes_between_members_as_percent_of_their_mean_size": 6.8}, "PBEsol against r²SCAN": {"on_each_member's_sign": {"agree": 3, "disagree": 0}, "on_each_pair's_order": {"agree": 3, "disagree": 0}, "mean_difference": 0.05, "mean_absolute_difference_as_percent_of_the_mean_size": 0.0, "mean_absolute_difference_in_changes_between_members_as_percent_of_their_mean_size": 6.0}}}, {"quantity": "shift from free Hf(NMe2)4's N bonded to 2 C and Hf, in eV", "methods_and_checks": ["Plane-wave PAW DFT in VASP 6.6.1, as the difference of total energies with and without a core hole, corrected on a surface for the hole's periodic images. Each functional takes the same structure, which r²SCAN+rVV10 in our DFT code relaxed, mostly from a learned potential's proposal. Each element's binding energies are tied to one measured line, so the functionals' agreement on their size shows little, and it's their changes between members that test them. The runs have a frozen core, and on our test molecules r²SCAN's 2p shifts of Al, Si, P and S were on average 6 to 7% larger than all-electron PySCF's, by up to 0.6 eV, and some metals' were off by as large a share or more. A small shift whose initial- and final-state parts nearly cancel can be off by a larger one. A member with unlike atoms of an element gives the sort that its note names. Unless the quantity names an element, that atom can be of another element from one member to the next, as the one that binds comes first. Outside metals each face has its own zero, its vacuum level, so a change of binding energy between faces includes that of their potentials, and spectra wouldn't show it as it stands. Members can differ in their site and coverage, and their own records have the known errors."], "members": [{"member": "bare Si₀.₅Ge₀.₅(100), with buckled dimers (p(2×2))", "note": "1s of N in Hf(NMe2)4, bonded to 2 C and Hf, and to Si of the surface; counted from free Hf(NMe2)4's N bonded to 2 C and Hf; its sort is unchecked against measurements", "r²SCAN": 1.3, "HSE06": 1.29, "PBEsol": 1.15}, {"member": "Si₀.₅Ge₀.₅(100)-(2×1), with one Cl on each dimer atom", "note": "1s of N in Hf(NMe2)4, bonded to 2 C and Hf, and to Si of the surface; counted from free Hf(NMe2)4's N bonded to 2 C and Hf; its sort is unchecked against measurements", "r²SCAN": 1.7, "HSE06": 1.77, "PBEsol": 1.57}, {"member": "Si₀.₅Ge₀.₅(100), with OH on each dimer's Si and H on its Ge, on alternate sides of the row", "note": "1s of N in Hf(NMe2)4, bonded to 2 C and Hf, and to Si of the surface; counted from free Hf(NMe2)4's N bonded to 2 C and Hf; its sort is unchecked against measurements", "r²SCAN": 0.52, "HSE06": 0.59, "PBEsol": 0.44}], "agreement": {"all methods": {"on_each_member's_sign": {"agree": 3, "disagree": 0}, "on_each_pair's_order": {"agree": 3, "disagree": 0}}, "HSE06 against r²SCAN": {"on_each_member's_sign": {"agree": 3, "disagree": 0}, "on_each_pair's_order": {"agree": 3, "disagree": 0}, "mean_difference": 0.0433, "mean_absolute_difference_as_percent_of_the_mean_size": 4.3, "mean_absolute_difference_in_changes_between_members_as_percent_of_their_mean_size": 6.8}, "PBEsol against r²SCAN": {"on_each_member's_sign": {"agree": 3, "disagree": 0}, "on_each_pair's_order": {"agree": 3, "disagree": 0}, "mean_difference": -0.12, "mean_absolute_difference_as_percent_of_the_mean_size": 10.2, "mean_absolute_difference_in_changes_between_members_as_percent_of_their_mean_size": 5.9}}}, {"quantity": "C 1s binding energy from the clean face's vacuum level, in eV", "methods_and_checks": ["Plane-wave PAW DFT in VASP 6.6.1, as the difference of total energies with and without a core hole, corrected on a surface for the hole's periodic images. Each functional takes the same structure, which r²SCAN+rVV10 in our DFT code relaxed, mostly from a learned potential's proposal. Each element's binding energies are tied to one measured line, so the functionals' agreement on their size shows little, and it's their changes between members that test them. The runs have a frozen core, and on our test molecules r²SCAN's 2p shifts of Al, Si, P and S were on average 6 to 7% larger than all-electron PySCF's, by up to 0.6 eV, and some metals' were off by as large a share or more. A small shift whose initial- and final-state parts nearly cancel can be off by a larger one. A member with unlike atoms of an element gives the sort that its note names. Unless the quantity names an element, that atom can be of another element from one member to the next, as the one that binds comes first. Outside metals each face has its own zero, its vacuum level, so a change of binding energy between faces includes that of their potentials, and spectra wouldn't show it as it stands. Members can differ in their site and coverage, and their own records have the known errors."], "members": [{"member": "bare Si₀.₅Ge₀.₅(100), with buckled dimers (p(2×2))", "note": "1s of C in Hf(NMe2)4, bonded to 3 H and N; its sort is unchecked against measurements", "r²SCAN": 290.9, "HSE06": 290.85, "PBEsol": 290.8}, {"member": "Si₀.₅Ge₀.₅(100)-(2×1), with one Cl on each dimer atom", "note": "1s of C in Hf(NMe2)4, bonded to 3 H and N; the mean of 6 at 291.03 and 2 at 291.08 in r²SCAN; its sort is unchecked against measurements", "r²SCAN": 291.04, "HSE06": 291.06, "PBEsol": 290.97}, {"member": "Si₀.₅Ge₀.₅(100), with OH on each dimer's Si and H on its Ge, on alternate sides of the row", "note": "1s of C in Hf(NMe2)4, bonded to 3 H and N; its sort is unchecked against measurements", "r²SCAN": 290.41, "HSE06": 290.43, "PBEsol": 290.36}], "agreement": {"all methods": {"on_each_member's_sign": {"agree": 3, "disagree": 0}, "on_each_pair's_order": {"agree": 3, "disagree": 0}}, "HSE06 against r²SCAN": {"on_each_member's_sign": {"agree": 3, "disagree": 0}, "on_each_pair's_order": {"agree": 3, "disagree": 0}, "mean_difference": -0.00333, "mean_absolute_difference_as_percent_of_the_mean_size": 0.0, "mean_absolute_difference_in_changes_between_members_as_percent_of_their_mean_size": 11.1}, "PBEsol against r²SCAN": {"on_each_member's_sign": {"agree": 3, "disagree": 0}, "on_each_pair's_order": {"agree": 3, "disagree": 0}, "mean_difference": -0.0733, "mean_absolute_difference_as_percent_of_the_mean_size": 0.0, "mean_absolute_difference_in_changes_between_members_as_percent_of_their_mean_size": 7.9}}}, {"quantity": "shift from free Hf(NMe2)4's C bonded to 3 H and N, in eV", "methods_and_checks": ["Plane-wave PAW DFT in VASP 6.6.1, as the difference of total energies with and without a core hole, corrected on a surface for the hole's periodic images. Each functional takes the same structure, which r²SCAN+rVV10 in our DFT code relaxed, mostly from a learned potential's proposal. Each element's binding energies are tied to one measured line, so the functionals' agreement on their size shows little, and it's their changes between members that test them. The runs have a frozen core, and on our test molecules r²SCAN's 2p shifts of Al, Si, P and S were on average 6 to 7% larger than all-electron PySCF's, by up to 0.6 eV, and some metals' were off by as large a share or more. A small shift whose initial- and final-state parts nearly cancel can be off by a larger one. A member with unlike atoms of an element gives the sort that its note names. Unless the quantity names an element, that atom can be of another element from one member to the next, as the one that binds comes first. Outside metals each face has its own zero, its vacuum level, so a change of binding energy between faces includes that of their potentials, and spectra wouldn't show it as it stands. Members can differ in their site and coverage, and their own records have the known errors."], "members": [{"member": "bare Si₀.₅Ge₀.₅(100), with buckled dimers (p(2×2))", "note": "1s of C in Hf(NMe2)4, bonded to 3 H and N; counted from free Hf(NMe2)4's C bonded to 3 H and N (the mean of 8 such atoms, at 290.92 eV in r²SCAN, which lie from 290.85 to 290.98); its sort is unchecked against measurements", "r²SCAN": -0.02, "HSE06": -0.09, "PBEsol": -0.09}, {"member": "Si₀.₅Ge₀.₅(100)-(2×1), with one Cl on each dimer atom", "note": "1s of C in Hf(NMe2)4, bonded to 3 H and N; the mean of 6 at 0.11 and 2 at 0.16 in r²SCAN; counted from free Hf(NMe2)4's C bonded to 3 H and N (the mean of 8 such atoms, at 290.92 eV in r²SCAN, which lie from 290.85 to 290.98); its sort is unchecked against measurements", "r²SCAN": 0.12, "HSE06": 0.12, "PBEsol": 0.08}, {"member": "Si₀.₅Ge₀.₅(100), with OH on each dimer's Si and H on its Ge, on alternate sides of the row", "note": "1s of C in Hf(NMe2)4, bonded to 3 H and N; counted from free Hf(NMe2)4's C bonded to 3 H and N (the mean of 8 such atoms, at 290.92 eV in r²SCAN, which lie from 290.85 to 290.98); its sort is unchecked against measurements", "r²SCAN": -0.5, "HSE06": -0.51, "PBEsol": -0.53}], "agreement": {"all methods": {"on_each_member's_sign": {"agree": 1, "disagree": 0, "too_close_to_tell": 2}, "on_each_pair's_order": {"agree": 3, "disagree": 0}}, "HSE06 against r²SCAN": {"on_each_member's_sign": {"agree": 2, "disagree": 0, "too_close_to_tell": 1}, "on_each_pair's_order": {"agree": 3, "disagree": 0}, "mean_difference": -0.0267, "mean_absolute_difference_as_percent_of_the_mean_size": 12.5, "mean_absolute_difference_in_changes_between_members_as_percent_of_their_mean_size": 11.3}, "PBEsol against r²SCAN": {"on_each_member's_sign": {"agree": 1, "disagree": 0, "too_close_to_tell": 2}, "on_each_pair's_order": {"agree": 3, "disagree": 0}, "mean_difference": -0.0467, "mean_absolute_difference_as_percent_of_the_mean_size": 21.9, "mean_absolute_difference_in_changes_between_members_as_percent_of_their_mean_size": 6.5}}}, {"quantity": "shift from the substrate's own line, of a surface atom that the species has changed, in eV", "methods_and_checks": ["Plane-wave PAW DFT in VASP 6.6.1, as the difference of total energies with and without a core hole, corrected on a surface for the hole's periodic images. Each functional takes the same structure, which r²SCAN+rVV10 in our DFT code relaxed, mostly from a learned potential's proposal. Each element's binding energies are tied to one measured line, so the functionals' agreement on their size shows little, and it's their changes between members that test them. The runs have a frozen core, and on our test molecules r²SCAN's 2p shifts of Al, Si, P and S were on average 6 to 7% larger than all-electron PySCF's, by up to 0.6 eV, and some metals' were off by as large a share or more. A small shift whose initial- and final-state parts nearly cancel can be off by a larger one. A member with unlike atoms of an element gives the sort that its note names. Unless the quantity names an element, that atom can be of another element from one member to the next, as the one that binds comes first. Outside metals each face has its own zero, its vacuum level, so a change of binding energy between faces includes that of their potentials, and spectra wouldn't show it as it stands. Members can differ in their site and coverage, and their own records have the known errors."], "members": [{"member": "bare Si₀.₅Ge₀.₅(100), with buckled dimers (p(2×2))", "note": "2p3/2 of surface Si bonded to 2 Si and Ge, and to N of the species; its sort is unchecked against measurements", "r²SCAN": 0.46, "HSE06": 0.5, "PBEsol": 0.39}, {"member": "Si₀.₅Ge₀.₅(100)-(2×1), with one Cl on each dimer atom", "note": "2p3/2 of surface Si bonded to Cl, Si and 2 Ge, and to N of the species; its own record has a doubt; its sort is unchecked against measurements. Its energy was slow to settle, probably as electrons drifted into a level that the hole pulls down, so every functional's value may include some or all of that transfer.", "HSE06": 1.3, "PBEsol": 1.05}, {"member": "Si₀.₅Ge₀.₅(100), with OH on each dimer's Si and H on its Ge, on alternate sides of the row", "note": "2p3/2 of surface Si bonded to O, Si and 2 Ge, and to N of the species; its sort is unchecked against measurements", "r²SCAN": 1.42, "HSE06": 1.47, "PBEsol": 1.26}]}]}